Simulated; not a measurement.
{"formula": "Pb2InGeS5", "space_group": "Cmc2_1", "property": "plasma frequency and Fermi velocity", "method": {"name": "r²SCAN", "program": "The DFT code and BoltzTraP2 26.3.1", "known_error": "In our tests on 28 metals, its plasma frequencies missed the measured ones by 13% in the median and were mostly too high, most of all in the magnets Fe and FeSn, at 1.7 and 2.6 times the measured."}, "notes": ["BoltzTraP2 interpolated the bands from 273 irreducible k-points. The sums over the Fermi surface are at 300 K, without spin–orbit coupling. The plasma frequency is Drude's, unscreened. All electrons are taken to have one mean free path λ, which isn't calculated. Correlations that make electrons heavier are left out."], "caution": "Some of these results are doubtful; see the notes after them.", "values": {"plasma_frequency_eV": 2.04, "rms_fermi_velocity_1e5_m_per_s": 5.47, "resistivity_times_mean_free_path_1e-16_ohm_m2": 81.6, "lowest_plasma_frequency_eV": 0.69, "highest_plasma_frequency_eV": 3.36, "resistivity_times_mean_free_path_along_best_axis_1e-16_ohm_m2": 34.9, "resistivity_times_mean_free_path_along_worst_axis_1e-16_ohm_m2": 251}, "structure": {"cell": {"a": 4.125, "b": 17.227, "c": 12.044}, "sites": [["Pb", "4a", 0, 0.1197, 0], ["Pb", "4a", 0, 0.1331, 0.3517], ["In", "4a", 0, 0.2037, 0.6993], ["Ge", "4a", 0, 0.4414, 0.1076], ["S", "4a", 0, 0.0444, 0.6936], ["S", "4a", 0, 0.2969, 0.341], ["S", "4a", 0, 0.3144, 0.0478], ["S", "4a", 0, 0.3512, 0.6869], ["S", "4a", 0, 0.4932, 0.4483]], "relaxed_in": "r²SCAN", "starting_structure": "a calculated one from the Alexandria database"}, "ground_state": {"method": "r²SCAN", "program": "dft", "energy_above_hull_meV_per_atom": 60, "magnetic_order": "none"}, "notes_on_the_results": {"notes": ["The plasma frequency is 3.36 eV along a, 0.86 along b and 0.69 along c, with a root mean square of 2.04. On their own k-mesh, these sums have 0.13 states per eV and atom at the Fermi level.", "The resistivity times λ is 34.9 × 10⁻¹⁶ Ω m² along a, 244 along b and 251 along c, with a harmonic mean of 81.6.", "Its free electrons move almost only along one direction. Such a metal often opens a gap by a Peierls distortion, which needs a larger cell or less symmetry than the relaxation allows.", "The remaining notes are on the crystal's structure and ground state.", "Spin–orbit coupling takes the ground state's density of states at the Fermi level from 0.12 to 0.19 per eV per atom."]}, "run_times": {"this_property": ["r²SCAN single point with band energies, 5 runs (18 atoms, 120 k-points): from 20 s (bands at 48 k-points) to 98 s (bands at 320 k-points) on 16 vCPUs (Intel Xeon), summing to 4.7 min.", "BoltzTraP2, band interpolation and Boltzmann transport, 3 runs (18 atoms, 4 bands): from 2 s (48 irreducible k-points) to 4 s (273 irreducible k-points) on 4 vCPUs (Intel Xeon), summing to 8 s.", "Together these used 76 vCPU-minutes."]}}